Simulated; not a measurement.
{"series": "N, at the vacancy that O125 leaves in a stack of amorphous HfO₂ on amorphous InGa₃Zn₂O₈, and in stacks made from the same glass, by the channel's share of In among In and Ga", "what_changes": "the channel's share of In among In and Ga, and with it the glass's own bonds and built-in field, as it rearranged when its cations were replaced. So a change between members is partly an accident of this small cell, and needn't have the sign of the mean over a film", "about": "These values are gathered from the members' own records, and the series may have further members that aren't given here. A pair of members is compared in the methods that have both. The methods disagree on it if two put it in opposite orders, each by more than any stated margin, and it's otherwise too close to tell if one is within that margin. Signs are counted likewise. A percentage is null where the mean size is within the margin. Agreement between methods doesn't show that they're right.", "quantities": [{"quantity": "the binding energy against the free atoms or radicals, in eV, with the Fermi level at mid-gap in the material that each member names", "methods_and_checks": ["Plane-wave PAW DFT, with waves that fade out about a cutoff of 510 eV and end at 561, the one k-point (¼, ¼, ¼) and 0.01 eV of Gaussian smearing. The meta-GGA r²SCAN and the screened hybrid HSE06 each relaxed all the atoms, at a fixed lattice. The learned potential PET-MAD proposed the forms. Each defect is in its lowest held charge, and a group such as OH is whole unless a note says otherwise. A layer's band edges are calculated apart, in the same functional on a k-mesh, and lined up by the potential at its inner atoms. They are the bulk material's, and lack a thin layer's confinement, though a monolayer's are those of the lone sheet. A crystal's have r²SCAN's shift from spin–orbit coupling, which nothing else has, and a glass's lie in the tails of its bands. Against 10 measured activation energies of H₂'s reaction with dangling bonds and of the H's loss, with zero-point terms, HSE06 was 0.35 eV off on average (16% of their size). That missed our marks, but beat predicting no change between like cases. The others' mean misses were: HISS 0.36 eV (17%), r²SCAN 0.39 eV (18%). At the Si and Ge of a channel, its barriers counted from H₂ in the gas were on average 0.33 eV too low (21%), and its energies to free an H atom 0.48 eV too high (18%). Some of the measured barriers count from H₂ dissolved in the oxide, which could move that first error by 0.1 eV (6%) either way. Those are all in Si, SiGe, SiC or SiO₂, and no other material's, passivant's or step's energy was checked. r²SCAN's anharmonic X–H stretches were on average 2.6% from 12 measured ones, some of them on free surfaces. That failed our check, as it did no better between like cases than predicting no change. Against 10 measured levels of dangling bonds at Si and SiC under SiO₂, HSE06 was 0.58 eV off on average (28% of the gap). That failed our check, as it did no better between like cases than predicting no change. On Si its +1/0 levels were on average 0.31 eV too low (28%), and its 0/−1 levels 0.13 eV too high (12%). Against 46 measured levels of main-group defects in bulk crystals, placed in the middle of such stacks' channels, HSE06 gave a value for 43, and was 0.13 eV off on average (7% of the gap). That missed our marks, but beat predicting no change between like cases. Against 24 measured levels of transition metals placed likewise, HSE06 was 0.18 eV off on average (13% of the gap). That passed our check. Against 9 measured levels in insulators, which are less surely assigned, HSE06 gave a value for 7, and was 0.54 eV off on average (8% of the insulator's calculated gap), mostly too low. That missed our marks, but beat predicting no change between like cases. Against 36 measured valence offsets at insulators, HSE06 was 0.73 eV off on average (36% of their size), mostly too low. That missed our marks, but beat predicting no change between like cases. HSE06's isotropic hyperfine couplings were a median of 22% from 9 measured ones. That missed our marks, but beat predicting no change between like cases."], "members": [{"member": "25%: a vacancy of O, with amorphous InGa₃Zn₂O₈", "note": "At mid-gap HSE06 has the charge +2 when bare, and +4 with the passivant. In HSE06's charge +5 the passivant has left the vacancy's neighbours, and bonds only to O230 and O70. The vacancy has itself moved or spread, so that charge's energies and levels include a rearrangement, which the bare defect's may lack. In HSE06's charge +4 and +3 the passivated vacancy has moved or spread, by the test that the bare one has. Such a charge's energies and levels include that rearrangement. Bare: In HSE06's charge +2 every held start rebonded, so that the defect left the site at which it was made, or spread into the glass. A level to a charge that stayed includes that rearrangement, which needn't be undone when the carrier returns. With the passivant: In HSE06 these atoms have left their sites in the clean stack, by up to 2.5 Å: in charge +5 and +3, Zn50, O184 and O204; in charge +4, N261, Zn50, O184 and O204; in charge +2, Zn50 and O230; in charge +1, N261, Zn53, O184 and O204. The energies and levels of such a charge include that rearrangement. With the passivant: In HSE06's charge +5, +4, +3, +2 and +1 the stack has rebonded well beyond the defect, and an atom over 5 Å away has moved by over 1 Å. Its energy and levels include that rearrangement. ", "HSE06": 2.82, "HISS": 2.89, "r²SCAN": 1.98}, {"member": "75%: a vacancy of O, with amorphous In₃GaZn₂O₈", "note": "At mid-gap HSE06 has the charge +2 when bare, and +5 with the passivant. Bare: In HSE06's charge +2 the stack has rebonded well beyond the defect, and an atom over 5 Å away has moved by over 1 Å. Its energy and levels include that rearrangement. With the passivant: In HSE06 these atoms have left their sites in the clean stack, by up to 2.4 Å: in charge +5, O204. The energies and levels of such a charge include that rearrangement. With the passivant: In charge +4 the atoms ended in different forms in HSE06 and r²SCAN, so part of their difference is one of structure. With the passivant: In HSE06's charge +5, +4, +3, +2 and +1 the stack has rebonded well beyond the defect, and an atom over 5 Å away has moved by over 1 Å. Its energy and levels include that rearrangement. ", "r²SCAN": 2.29}]}, {"quantity": "the energy that passivation takes up, in eV, with atoms exchanged with their elements and the Fermi level at mid-gap in the material that each member names", "methods_and_checks": ["Plane-wave PAW DFT, with waves that fade out about a cutoff of 510 eV and end at 561, the one k-point (¼, ¼, ¼) and 0.01 eV of Gaussian smearing. The meta-GGA r²SCAN and the screened hybrid HSE06 each relaxed all the atoms, at a fixed lattice. The learned potential PET-MAD proposed the forms. Each defect is in its lowest held charge, and a group such as OH is whole unless a note says otherwise. A layer's band edges are calculated apart, in the same functional on a k-mesh, and lined up by the potential at its inner atoms. They are the bulk material's, and lack a thin layer's confinement, though a monolayer's are those of the lone sheet. A crystal's have r²SCAN's shift from spin–orbit coupling, which nothing else has, and a glass's lie in the tails of its bands. Against 10 measured activation energies of H₂'s reaction with dangling bonds and of the H's loss, with zero-point terms, HSE06 was 0.35 eV off on average (16% of their size). That missed our marks, but beat predicting no change between like cases. The others' mean misses were: HISS 0.36 eV (17%), r²SCAN 0.39 eV (18%). At the Si and Ge of a channel, its barriers counted from H₂ in the gas were on average 0.33 eV too low (21%), and its energies to free an H atom 0.48 eV too high (18%). Some of the measured barriers count from H₂ dissolved in the oxide, which could move that first error by 0.1 eV (6%) either way. Those are all in Si, SiGe, SiC or SiO₂, and no other material's, passivant's or step's energy was checked. r²SCAN's anharmonic X–H stretches were on average 2.6% from 12 measured ones, some of them on free surfaces. That failed our check, as it did no better between like cases than predicting no change. Against 10 measured levels of dangling bonds at Si and SiC under SiO₂, HSE06 was 0.58 eV off on average (28% of the gap). That failed our check, as it did no better between like cases than predicting no change. On Si its +1/0 levels were on average 0.31 eV too low (28%), and its 0/−1 levels 0.13 eV too high (12%). Against 46 measured levels of main-group defects in bulk crystals, placed in the middle of such stacks' channels, HSE06 gave a value for 43, and was 0.13 eV off on average (7% of the gap). That missed our marks, but beat predicting no change between like cases. Against 24 measured levels of transition metals placed likewise, HSE06 was 0.18 eV off on average (13% of the gap). That passed our check. Against 9 measured levels in insulators, which are less surely assigned, HSE06 gave a value for 7, and was 0.54 eV off on average (8% of the insulator's calculated gap), mostly too low. That missed our marks, but beat predicting no change between like cases. Against 36 measured valence offsets at insulators, HSE06 was 0.73 eV off on average (36% of their size), mostly too low. That missed our marks, but beat predicting no change between like cases. HSE06's isotropic hyperfine couplings were a median of 22% from 9 measured ones. That missed our marks, but beat predicting no change between like cases."], "members": [{"member": "25%: a vacancy of O, with amorphous InGa₃Zn₂O₈", "note": "At mid-gap HSE06 has the charge +2 when bare, and +4 with the passivant. In HSE06's charge +5 the passivant has left the vacancy's neighbours, and bonds only to O230 and O70. The vacancy has itself moved or spread, so that charge's energies and levels include a rearrangement, which the bare defect's may lack. In HSE06's charge +4 and +3 the passivated vacancy has moved or spread, by the test that the bare one has. Such a charge's energies and levels include that rearrangement. Bare: In HSE06's charge +2 every held start rebonded, so that the defect left the site at which it was made, or spread into the glass. A level to a charge that stayed includes that rearrangement, which needn't be undone when the carrier returns. With the passivant: In HSE06 these atoms have left their sites in the clean stack, by up to 2.5 Å: in charge +5 and +3, Zn50, O184 and O204; in charge +4, N261, Zn50, O184 and O204; in charge +2, Zn50 and O230; in charge +1, N261, Zn53, O184 and O204. The energies and levels of such a charge include that rearrangement. With the passivant: In HSE06's charge +5, +4, +3, +2 and +1 the stack has rebonded well beyond the defect, and an atom over 5 Å away has moved by over 1 Å. Its energy and levels include that rearrangement. ", "HSE06": 2.08, "HISS": 1.79, "r²SCAN": 2.81}, {"member": "75%: a vacancy of O, with amorphous In₃GaZn₂O₈", "note": "At mid-gap HSE06 has the charge +2 when bare, and +5 with the passivant. Bare: In HSE06's charge +2 the stack has rebonded well beyond the defect, and an atom over 5 Å away has moved by over 1 Å. Its energy and levels include that rearrangement. With the passivant: In HSE06 these atoms have left their sites in the clean stack, by up to 2.4 Å: in charge +5, O204. The energies and levels of such a charge include that rearrangement. With the passivant: In charge +4 the atoms ended in different forms in HSE06 and r²SCAN, so part of their difference is one of structure. With the passivant: In HSE06's charge +5, +4, +3, +2 and +1 the stack has rebonded well beyond the defect, and an atom over 5 Å away has moved by over 1 Å. Its energy and levels include that rearrangement. ", "r²SCAN": 2.5}]}, {"quantity": "the level +5/+4 with the passivant, in eV over the valence edge of the material that each member names", "methods_and_checks": ["Plane-wave PAW DFT, with waves that fade out about a cutoff of 510 eV and end at 561, the one k-point (¼, ¼, ¼) and 0.01 eV of Gaussian smearing. The meta-GGA r²SCAN and the screened hybrid HSE06 each relaxed all the atoms, at a fixed lattice. The learned potential PET-MAD proposed the forms. Each defect is in its lowest held charge, and a group such as OH is whole unless a note says otherwise. A layer's band edges are calculated apart, in the same functional on a k-mesh, and lined up by the potential at its inner atoms. They are the bulk material's, and lack a thin layer's confinement, though a monolayer's are those of the lone sheet. A crystal's have r²SCAN's shift from spin–orbit coupling, which nothing else has, and a glass's lie in the tails of its bands. Against 10 measured activation energies of H₂'s reaction with dangling bonds and of the H's loss, with zero-point terms, HSE06 was 0.35 eV off on average (16% of their size). That missed our marks, but beat predicting no change between like cases. The others' mean misses were: HISS 0.36 eV (17%), r²SCAN 0.39 eV (18%). At the Si and Ge of a channel, its barriers counted from H₂ in the gas were on average 0.33 eV too low (21%), and its energies to free an H atom 0.48 eV too high (18%). Some of the measured barriers count from H₂ dissolved in the oxide, which could move that first error by 0.1 eV (6%) either way. Those are all in Si, SiGe, SiC or SiO₂, and no other material's, passivant's or step's energy was checked. r²SCAN's anharmonic X–H stretches were on average 2.6% from 12 measured ones, some of them on free surfaces. That failed our check, as it did no better between like cases than predicting no change. Against 10 measured levels of dangling bonds at Si and SiC under SiO₂, HSE06 was 0.58 eV off on average (28% of the gap). That failed our check, as it did no better between like cases than predicting no change. On Si its +1/0 levels were on average 0.31 eV too low (28%), and its 0/−1 levels 0.13 eV too high (12%). Against 46 measured levels of main-group defects in bulk crystals, placed in the middle of such stacks' channels, HSE06 gave a value for 43, and was 0.13 eV off on average (7% of the gap). That missed our marks, but beat predicting no change between like cases. Against 24 measured levels of transition metals placed likewise, HSE06 was 0.18 eV off on average (13% of the gap). That passed our check. Against 9 measured levels in insulators, which are less surely assigned, HSE06 gave a value for 7, and was 0.54 eV off on average (8% of the insulator's calculated gap), mostly too low. That missed our marks, but beat predicting no change between like cases. Against 36 measured valence offsets at insulators, HSE06 was 0.73 eV off on average (36% of their size), mostly too low. That missed our marks, but beat predicting no change between like cases. HSE06's isotropic hyperfine couplings were a median of 22% from 9 measured ones. That missed our marks, but beat predicting no change between like cases."], "members": [{"member": "25%: a vacancy of O, with amorphous InGa₃Zn₂O₈", "note": "In HSE06's charge +5 the passivant has left the vacancy's neighbours, and bonds only to O230 and O70. The vacancy has itself moved or spread, so that charge's energies and levels include a rearrangement, which the bare defect's may lack. In HSE06's charge +4 and +3 the passivated vacancy has moved or spread, by the test that the bare one has. Such a charge's energies and levels include that rearrangement. Bare: In HSE06's charge +2 every held start rebonded, so that the defect left the site at which it was made, or spread into the glass. A level to a charge that stayed includes that rearrangement, which needn't be undone when the carrier returns. With the passivant: In HSE06 these atoms have left their sites in the clean stack, by up to 2.5 Å: in charge +5 and +3, Zn50, O184 and O204; in charge +4, N261, Zn50, O184 and O204; in charge +2, Zn50 and O230; in charge +1, N261, Zn53, O184 and O204. The energies and levels of such a charge include that rearrangement. With the passivant: In HSE06's charge +5, +4, +3, +2 and +1 the stack has rebonded well beyond the defect, and an atom over 5 Å away has moved by over 1 Å. Its energy and levels include that rearrangement. ", "r²SCAN": 0.4}, {"member": "75%: a vacancy of O, with amorphous In₃GaZn₂O₈", "note": "In HSE06 these two charges are never the lowest together. Bare: In HSE06's charge +2 the stack has rebonded well beyond the defect, and an atom over 5 Å away has moved by over 1 Å. Its energy and levels include that rearrangement. With the passivant: In HSE06 these atoms have left their sites in the clean stack, by up to 2.4 Å: in charge +5, O204. The energies and levels of such a charge include that rearrangement. With the passivant: In charge +4 the atoms ended in different forms in HSE06 and r²SCAN, so part of their difference is one of structure. With the passivant: In HSE06's charge +5, +4, +3, +2 and +1 the stack has rebonded well beyond the defect, and an atom over 5 Å away has moved by over 1 Å. Its energy and levels include that rearrangement. ", "r²SCAN": 0.03}]}, {"quantity": "the level +4/+3 with the passivant, in eV over the valence edge of the material that each member names", "methods_and_checks": ["Plane-wave PAW DFT, with waves that fade out about a cutoff of 510 eV and end at 561, the one k-point (¼, ¼, ¼) and 0.01 eV of Gaussian smearing. The meta-GGA r²SCAN and the screened hybrid HSE06 each relaxed all the atoms, at a fixed lattice. The learned potential PET-MAD proposed the forms. Each defect is in its lowest held charge, and a group such as OH is whole unless a note says otherwise. A layer's band edges are calculated apart, in the same functional on a k-mesh, and lined up by the potential at its inner atoms. They are the bulk material's, and lack a thin layer's confinement, though a monolayer's are those of the lone sheet. A crystal's have r²SCAN's shift from spin–orbit coupling, which nothing else has, and a glass's lie in the tails of its bands. Against 10 measured activation energies of H₂'s reaction with dangling bonds and of the H's loss, with zero-point terms, HSE06 was 0.35 eV off on average (16% of their size). That missed our marks, but beat predicting no change between like cases. The others' mean misses were: HISS 0.36 eV (17%), r²SCAN 0.39 eV (18%). At the Si and Ge of a channel, its barriers counted from H₂ in the gas were on average 0.33 eV too low (21%), and its energies to free an H atom 0.48 eV too high (18%). Some of the measured barriers count from H₂ dissolved in the oxide, which could move that first error by 0.1 eV (6%) either way. Those are all in Si, SiGe, SiC or SiO₂, and no other material's, passivant's or step's energy was checked. r²SCAN's anharmonic X–H stretches were on average 2.6% from 12 measured ones, some of them on free surfaces. That failed our check, as it did no better between like cases than predicting no change. Against 10 measured levels of dangling bonds at Si and SiC under SiO₂, HSE06 was 0.58 eV off on average (28% of the gap). That failed our check, as it did no better between like cases than predicting no change. On Si its +1/0 levels were on average 0.31 eV too low (28%), and its 0/−1 levels 0.13 eV too high (12%). Against 46 measured levels of main-group defects in bulk crystals, placed in the middle of such stacks' channels, HSE06 gave a value for 43, and was 0.13 eV off on average (7% of the gap). That missed our marks, but beat predicting no change between like cases. Against 24 measured levels of transition metals placed likewise, HSE06 was 0.18 eV off on average (13% of the gap). That passed our check. Against 9 measured levels in insulators, which are less surely assigned, HSE06 gave a value for 7, and was 0.54 eV off on average (8% of the insulator's calculated gap), mostly too low. That missed our marks, but beat predicting no change between like cases. Against 36 measured valence offsets at insulators, HSE06 was 0.73 eV off on average (36% of their size), mostly too low. That missed our marks, but beat predicting no change between like cases. HSE06's isotropic hyperfine couplings were a median of 22% from 9 measured ones. That missed our marks, but beat predicting no change between like cases."], "members": [{"member": "25%: a vacancy of O, with amorphous InGa₃Zn₂O₈", "note": "In HSE06 these two charges are never the lowest together. In HSE06's charge +5 the passivant has left the vacancy's neighbours, and bonds only to O230 and O70. The vacancy has itself moved or spread, so that charge's energies and levels include a rearrangement, which the bare defect's may lack. In HSE06's charge +4 and +3 the passivated vacancy has moved or spread, by the test that the bare one has. Such a charge's energies and levels include that rearrangement. Bare: In HSE06's charge +2 every held start rebonded, so that the defect left the site at which it was made, or spread into the glass. A level to a charge that stayed includes that rearrangement, which needn't be undone when the carrier returns. With the passivant: In HSE06 these atoms have left their sites in the clean stack, by up to 2.5 Å: in charge +5 and +3, Zn50, O184 and O204; in charge +4, N261, Zn50, O184 and O204; in charge +2, Zn50 and O230; in charge +1, N261, Zn53, O184 and O204. The energies and levels of such a charge include that rearrangement. With the passivant: In HSE06's charge +5, +4, +3, +2 and +1 the stack has rebonded well beyond the defect, and an atom over 5 Å away has moved by over 1 Å. Its energy and levels include that rearrangement. ", "HISS": 2.49, "TASK": 0.69, "r²SCAN": 0.92}, {"member": "75%: a vacancy of O, with amorphous In₃GaZn₂O₈", "note": "In HSE06 these two charges are never the lowest together. Bare: In HSE06's charge +2 the stack has rebonded well beyond the defect, and an atom over 5 Å away has moved by over 1 Å. Its energy and levels include that rearrangement. With the passivant: In HSE06 these atoms have left their sites in the clean stack, by up to 2.4 Å: in charge +5, O204. The energies and levels of such a charge include that rearrangement. With the passivant: In charge +4 the atoms ended in different forms in HSE06 and r²SCAN, so part of their difference is one of structure. With the passivant: In HSE06's charge +5, +4, +3, +2 and +1 the stack has rebonded well beyond the defect, and an atom over 5 Å away has moved by over 1 Å. Its energy and levels include that rearrangement. ", "r²SCAN": 0.47}]}, {"quantity": "the level +3/+2 with the passivant, in eV over the valence edge of the material that each member names", "methods_and_checks": ["Plane-wave PAW DFT, with waves that fade out about a cutoff of 510 eV and end at 561, the one k-point (¼, ¼, ¼) and 0.01 eV of Gaussian smearing. The meta-GGA r²SCAN and the screened hybrid HSE06 each relaxed all the atoms, at a fixed lattice. The learned potential PET-MAD proposed the forms. Each defect is in its lowest held charge, and a group such as OH is whole unless a note says otherwise. A layer's band edges are calculated apart, in the same functional on a k-mesh, and lined up by the potential at its inner atoms. They are the bulk material's, and lack a thin layer's confinement, though a monolayer's are those of the lone sheet. A crystal's have r²SCAN's shift from spin–orbit coupling, which nothing else has, and a glass's lie in the tails of its bands. Against 10 measured activation energies of H₂'s reaction with dangling bonds and of the H's loss, with zero-point terms, HSE06 was 0.35 eV off on average (16% of their size). That missed our marks, but beat predicting no change between like cases. The others' mean misses were: HISS 0.36 eV (17%), r²SCAN 0.39 eV (18%). At the Si and Ge of a channel, its barriers counted from H₂ in the gas were on average 0.33 eV too low (21%), and its energies to free an H atom 0.48 eV too high (18%). Some of the measured barriers count from H₂ dissolved in the oxide, which could move that first error by 0.1 eV (6%) either way. Those are all in Si, SiGe, SiC or SiO₂, and no other material's, passivant's or step's energy was checked. r²SCAN's anharmonic X–H stretches were on average 2.6% from 12 measured ones, some of them on free surfaces. That failed our check, as it did no better between like cases than predicting no change. Against 10 measured levels of dangling bonds at Si and SiC under SiO₂, HSE06 was 0.58 eV off on average (28% of the gap). That failed our check, as it did no better between like cases than predicting no change. On Si its +1/0 levels were on average 0.31 eV too low (28%), and its 0/−1 levels 0.13 eV too high (12%). Against 46 measured levels of main-group defects in bulk crystals, placed in the middle of such stacks' channels, HSE06 gave a value for 43, and was 0.13 eV off on average (7% of the gap). That missed our marks, but beat predicting no change between like cases. Against 24 measured levels of transition metals placed likewise, HSE06 was 0.18 eV off on average (13% of the gap). That passed our check. Against 9 measured levels in insulators, which are less surely assigned, HSE06 gave a value for 7, and was 0.54 eV off on average (8% of the insulator's calculated gap), mostly too low. That missed our marks, but beat predicting no change between like cases. Against 36 measured valence offsets at insulators, HSE06 was 0.73 eV off on average (36% of their size), mostly too low. That missed our marks, but beat predicting no change between like cases. HSE06's isotropic hyperfine couplings were a median of 22% from 9 measured ones. That missed our marks, but beat predicting no change between like cases."], "members": [{"member": "25%: a vacancy of O, with amorphous InGa₃Zn₂O₈", "note": "In HSE06 these two charges are never the lowest together. In HSE06's charge +5 the passivant has left the vacancy's neighbours, and bonds only to O230 and O70. The vacancy has itself moved or spread, so that charge's energies and levels include a rearrangement, which the bare defect's may lack. In HSE06's charge +4 and +3 the passivated vacancy has moved or spread, by the test that the bare one has. Such a charge's energies and levels include that rearrangement. Bare: In HSE06's charge +2 every held start rebonded, so that the defect left the site at which it was made, or spread into the glass. A level to a charge that stayed includes that rearrangement, which needn't be undone when the carrier returns. With the passivant: In HSE06 these atoms have left their sites in the clean stack, by up to 2.5 Å: in charge +5 and +3, Zn50, O184 and O204; in charge +4, N261, Zn50, O184 and O204; in charge +2, Zn50 and O230; in charge +1, N261, Zn53, O184 and O204. The energies and levels of such a charge include that rearrangement. With the passivant: In HSE06's charge +5, +4, +3, +2 and +1 the stack has rebonded well beyond the defect, and an atom over 5 Å away has moved by over 1 Å. Its energy and levels include that rearrangement. ", "HISS": 2.48, "TASK": 1.55, "r²SCAN": 1.11}, {"member": "75%: a vacancy of O, with amorphous In₃GaZn₂O₈", "note": "Bare: In HSE06's charge +2 the stack has rebonded well beyond the defect, and an atom over 5 Å away has moved by over 1 Å. Its energy and levels include that rearrangement. With the passivant: In HSE06 these atoms have left their sites in the clean stack, by up to 2.4 Å: in charge +5, O204. The energies and levels of such a charge include that rearrangement. With the passivant: In charge +4 the atoms ended in different forms in HSE06 and r²SCAN, so part of their difference is one of structure. With the passivant: In HSE06's charge +5, +4, +3, +2 and +1 the stack has rebonded well beyond the defect, and an atom over 5 Å away has moved by over 1 Å. Its energy and levels include that rearrangement. "}]}, {"quantity": "the level +2/+1 with the passivant, in eV over the valence edge of the material that each member names", "methods_and_checks": ["Plane-wave PAW DFT, with waves that fade out about a cutoff of 510 eV and end at 561, the one k-point (¼, ¼, ¼) and 0.01 eV of Gaussian smearing. The meta-GGA r²SCAN and the screened hybrid HSE06 each relaxed all the atoms, at a fixed lattice. The learned potential PET-MAD proposed the forms. Each defect is in its lowest held charge, and a group such as OH is whole unless a note says otherwise. A layer's band edges are calculated apart, in the same functional on a k-mesh, and lined up by the potential at its inner atoms. They are the bulk material's, and lack a thin layer's confinement, though a monolayer's are those of the lone sheet. A crystal's have r²SCAN's shift from spin–orbit coupling, which nothing else has, and a glass's lie in the tails of its bands. Against 10 measured activation energies of H₂'s reaction with dangling bonds and of the H's loss, with zero-point terms, HSE06 was 0.35 eV off on average (16% of their size). That missed our marks, but beat predicting no change between like cases. The others' mean misses were: HISS 0.36 eV (17%), r²SCAN 0.39 eV (18%). At the Si and Ge of a channel, its barriers counted from H₂ in the gas were on average 0.33 eV too low (21%), and its energies to free an H atom 0.48 eV too high (18%). Some of the measured barriers count from H₂ dissolved in the oxide, which could move that first error by 0.1 eV (6%) either way. Those are all in Si, SiGe, SiC or SiO₂, and no other material's, passivant's or step's energy was checked. r²SCAN's anharmonic X–H stretches were on average 2.6% from 12 measured ones, some of them on free surfaces. That failed our check, as it did no better between like cases than predicting no change. Against 10 measured levels of dangling bonds at Si and SiC under SiO₂, HSE06 was 0.58 eV off on average (28% of the gap). That failed our check, as it did no better between like cases than predicting no change. On Si its +1/0 levels were on average 0.31 eV too low (28%), and its 0/−1 levels 0.13 eV too high (12%). Against 46 measured levels of main-group defects in bulk crystals, placed in the middle of such stacks' channels, HSE06 gave a value for 43, and was 0.13 eV off on average (7% of the gap). That missed our marks, but beat predicting no change between like cases. Against 24 measured levels of transition metals placed likewise, HSE06 was 0.18 eV off on average (13% of the gap). That passed our check. Against 9 measured levels in insulators, which are less surely assigned, HSE06 gave a value for 7, and was 0.54 eV off on average (8% of the insulator's calculated gap), mostly too low. That missed our marks, but beat predicting no change between like cases. Against 36 measured valence offsets at insulators, HSE06 was 0.73 eV off on average (36% of their size), mostly too low. That missed our marks, but beat predicting no change between like cases. HSE06's isotropic hyperfine couplings were a median of 22% from 9 measured ones. That missed our marks, but beat predicting no change between like cases."], "members": [{"member": "25%: a vacancy of O, with amorphous InGa₃Zn₂O₈", "note": "In HSE06 these two charges are never the lowest together. In HSE06's charge +5 the passivant has left the vacancy's neighbours, and bonds only to O230 and O70. The vacancy has itself moved or spread, so that charge's energies and levels include a rearrangement, which the bare defect's may lack. In HSE06's charge +4 and +3 the passivated vacancy has moved or spread, by the test that the bare one has. Such a charge's energies and levels include that rearrangement. Bare: In HSE06's charge +2 every held start rebonded, so that the defect left the site at which it was made, or spread into the glass. A level to a charge that stayed includes that rearrangement, which needn't be undone when the carrier returns. With the passivant: In HSE06 these atoms have left their sites in the clean stack, by up to 2.5 Å: in charge +5 and +3, Zn50, O184 and O204; in charge +4, N261, Zn50, O184 and O204; in charge +2, Zn50 and O230; in charge +1, N261, Zn53, O184 and O204. The energies and levels of such a charge include that rearrangement. With the passivant: In HSE06's charge +5, +4, +3, +2 and +1 the stack has rebonded well beyond the defect, and an atom over 5 Å away has moved by over 1 Å. Its energy and levels include that rearrangement. "}, {"member": "75%: a vacancy of O, with amorphous In₃GaZn₂O₈", "note": "In HSE06 these two charges are never the lowest together. Bare: In HSE06's charge +2 the stack has rebonded well beyond the defect, and an atom over 5 Å away has moved by over 1 Å. Its energy and levels include that rearrangement. With the passivant: In HSE06 these atoms have left their sites in the clean stack, by up to 2.4 Å: in charge +5, O204. The energies and levels of such a charge include that rearrangement. With the passivant: In charge +4 the atoms ended in different forms in HSE06 and r²SCAN, so part of their difference is one of structure. With the passivant: In HSE06's charge +5, +4, +3, +2 and +1 the stack has rebonded well beyond the defect, and an atom over 5 Å away has moved by over 1 Å. Its energy and levels include that rearrangement. "}]}, {"quantity": "the level +1/0 with the passivant, in eV over the valence edge of the material that each member names", "methods_and_checks": ["Plane-wave PAW DFT, with waves that fade out about a cutoff of 510 eV and end at 561, the one k-point (¼, ¼, ¼) and 0.01 eV of Gaussian smearing. The meta-GGA r²SCAN and the screened hybrid HSE06 each relaxed all the atoms, at a fixed lattice. The learned potential PET-MAD proposed the forms. Each defect is in its lowest held charge, and a group such as OH is whole unless a note says otherwise. A layer's band edges are calculated apart, in the same functional on a k-mesh, and lined up by the potential at its inner atoms. They are the bulk material's, and lack a thin layer's confinement, though a monolayer's are those of the lone sheet. A crystal's have r²SCAN's shift from spin–orbit coupling, which nothing else has, and a glass's lie in the tails of its bands. Against 10 measured activation energies of H₂'s reaction with dangling bonds and of the H's loss, with zero-point terms, HSE06 was 0.35 eV off on average (16% of their size). That missed our marks, but beat predicting no change between like cases. The others' mean misses were: HISS 0.36 eV (17%), r²SCAN 0.39 eV (18%). At the Si and Ge of a channel, its barriers counted from H₂ in the gas were on average 0.33 eV too low (21%), and its energies to free an H atom 0.48 eV too high (18%). Some of the measured barriers count from H₂ dissolved in the oxide, which could move that first error by 0.1 eV (6%) either way. Those are all in Si, SiGe, SiC or SiO₂, and no other material's, passivant's or step's energy was checked. r²SCAN's anharmonic X–H stretches were on average 2.6% from 12 measured ones, some of them on free surfaces. That failed our check, as it did no better between like cases than predicting no change. Against 10 measured levels of dangling bonds at Si and SiC under SiO₂, HSE06 was 0.58 eV off on average (28% of the gap). That failed our check, as it did no better between like cases than predicting no change. On Si its +1/0 levels were on average 0.31 eV too low (28%), and its 0/−1 levels 0.13 eV too high (12%). Against 46 measured levels of main-group defects in bulk crystals, placed in the middle of such stacks' channels, HSE06 gave a value for 43, and was 0.13 eV off on average (7% of the gap). That missed our marks, but beat predicting no change between like cases. Against 24 measured levels of transition metals placed likewise, HSE06 was 0.18 eV off on average (13% of the gap). That passed our check. Against 9 measured levels in insulators, which are less surely assigned, HSE06 gave a value for 7, and was 0.54 eV off on average (8% of the insulator's calculated gap), mostly too low. That missed our marks, but beat predicting no change between like cases. Against 36 measured valence offsets at insulators, HSE06 was 0.73 eV off on average (36% of their size), mostly too low. That missed our marks, but beat predicting no change between like cases. HSE06's isotropic hyperfine couplings were a median of 22% from 9 measured ones. That missed our marks, but beat predicting no change between like cases."], "members": [{"member": "25%: a vacancy of O, with amorphous InGa₃Zn₂O₈", "note": "In HSE06 these two charges are never the lowest together. In HSE06's charge +5 the passivant has left the vacancy's neighbours, and bonds only to O230 and O70. The vacancy has itself moved or spread, so that charge's energies and levels include a rearrangement, which the bare defect's may lack. In HSE06's charge +4 and +3 the passivated vacancy has moved or spread, by the test that the bare one has. Such a charge's energies and levels include that rearrangement. Bare: In HSE06's charge +2 every held start rebonded, so that the defect left the site at which it was made, or spread into the glass. A level to a charge that stayed includes that rearrangement, which needn't be undone when the carrier returns. With the passivant: In HSE06 these atoms have left their sites in the clean stack, by up to 2.5 Å: in charge +5 and +3, Zn50, O184 and O204; in charge +4, N261, Zn50, O184 and O204; in charge +2, Zn50 and O230; in charge +1, N261, Zn53, O184 and O204. The energies and levels of such a charge include that rearrangement. With the passivant: In HSE06's charge +5, +4, +3, +2 and +1 the stack has rebonded well beyond the defect, and an atom over 5 Å away has moved by over 1 Å. Its energy and levels include that rearrangement. "}, {"member": "75%: a vacancy of O, with amorphous In₃GaZn₂O₈", "note": "In HSE06 these two charges are never the lowest together. Bare: In HSE06's charge +2 the stack has rebonded well beyond the defect, and an atom over 5 Å away has moved by over 1 Å. Its energy and levels include that rearrangement. With the passivant: In HSE06 these atoms have left their sites in the clean stack, by up to 2.4 Å: in charge +5, O204. The energies and levels of such a charge include that rearrangement. With the passivant: In charge +4 the atoms ended in different forms in HSE06 and r²SCAN, so part of their difference is one of structure. With the passivant: In HSE06's charge +5, +4, +3, +2 and +1 the stack has rebonded well beyond the defect, and an atom over 5 Å away has moved by over 1 Å. Its energy and levels include that rearrangement. "}]}, {"quantity": "the level 0/−1 with the passivant, in eV over the valence edge of the material that each member names", "methods_and_checks": ["Plane-wave PAW DFT, with waves that fade out about a cutoff of 510 eV and end at 561, the one k-point (¼, ¼, ¼) and 0.01 eV of Gaussian smearing. The meta-GGA r²SCAN and the screened hybrid HSE06 each relaxed all the atoms, at a fixed lattice. The learned potential PET-MAD proposed the forms. Each defect is in its lowest held charge, and a group such as OH is whole unless a note says otherwise. A layer's band edges are calculated apart, in the same functional on a k-mesh, and lined up by the potential at its inner atoms. They are the bulk material's, and lack a thin layer's confinement, though a monolayer's are those of the lone sheet. A crystal's have r²SCAN's shift from spin–orbit coupling, which nothing else has, and a glass's lie in the tails of its bands. Against 10 measured activation energies of H₂'s reaction with dangling bonds and of the H's loss, with zero-point terms, HSE06 was 0.35 eV off on average (16% of their size). That missed our marks, but beat predicting no change between like cases. The others' mean misses were: HISS 0.36 eV (17%), r²SCAN 0.39 eV (18%). At the Si and Ge of a channel, its barriers counted from H₂ in the gas were on average 0.33 eV too low (21%), and its energies to free an H atom 0.48 eV too high (18%). Some of the measured barriers count from H₂ dissolved in the oxide, which could move that first error by 0.1 eV (6%) either way. Those are all in Si, SiGe, SiC or SiO₂, and no other material's, passivant's or step's energy was checked. r²SCAN's anharmonic X–H stretches were on average 2.6% from 12 measured ones, some of them on free surfaces. That failed our check, as it did no better between like cases than predicting no change. Against 10 measured levels of dangling bonds at Si and SiC under SiO₂, HSE06 was 0.58 eV off on average (28% of the gap). That failed our check, as it did no better between like cases than predicting no change. On Si its +1/0 levels were on average 0.31 eV too low (28%), and its 0/−1 levels 0.13 eV too high (12%). Against 46 measured levels of main-group defects in bulk crystals, placed in the middle of such stacks' channels, HSE06 gave a value for 43, and was 0.13 eV off on average (7% of the gap). That missed our marks, but beat predicting no change between like cases. Against 24 measured levels of transition metals placed likewise, HSE06 was 0.18 eV off on average (13% of the gap). That passed our check. Against 9 measured levels in insulators, which are less surely assigned, HSE06 gave a value for 7, and was 0.54 eV off on average (8% of the insulator's calculated gap), mostly too low. That missed our marks, but beat predicting no change between like cases. Against 36 measured valence offsets at insulators, HSE06 was 0.73 eV off on average (36% of their size), mostly too low. That missed our marks, but beat predicting no change between like cases. HSE06's isotropic hyperfine couplings were a median of 22% from 9 measured ones. That missed our marks, but beat predicting no change between like cases."], "members": [{"member": "25%: a vacancy of O, with amorphous InGa₃Zn₂O₈", "note": "In HSE06 these two charges are never the lowest together. In HSE06's charge +5 the passivant has left the vacancy's neighbours, and bonds only to O230 and O70. The vacancy has itself moved or spread, so that charge's energies and levels include a rearrangement, which the bare defect's may lack. In HSE06's charge +4 and +3 the passivated vacancy has moved or spread, by the test that the bare one has. Such a charge's energies and levels include that rearrangement. Bare: In HSE06's charge +2 every held start rebonded, so that the defect left the site at which it was made, or spread into the glass. A level to a charge that stayed includes that rearrangement, which needn't be undone when the carrier returns. With the passivant: In HSE06 these atoms have left their sites in the clean stack, by up to 2.5 Å: in charge +5 and +3, Zn50, O184 and O204; in charge +4, N261, Zn50, O184 and O204; in charge +2, Zn50 and O230; in charge +1, N261, Zn53, O184 and O204. The energies and levels of such a charge include that rearrangement. With the passivant: In HSE06's charge +5, +4, +3, +2 and +1 the stack has rebonded well beyond the defect, and an atom over 5 Å away has moved by over 1 Å. Its energy and levels include that rearrangement. ", "HSE06": 1.58, "HISS": 2.26, "TASK": 0.45, "r²SCAN": 0.72}, {"member": "75%: a vacancy of O, with amorphous In₃GaZn₂O₈", "note": "In HSE06 these two charges are never the lowest together. Bare: In HSE06's charge +2 the stack has rebonded well beyond the defect, and an atom over 5 Å away has moved by over 1 Å. Its energy and levels include that rearrangement. With the passivant: In HSE06 these atoms have left their sites in the clean stack, by up to 2.4 Å: in charge +5, O204. The energies and levels of such a charge include that rearrangement. With the passivant: In charge +4 the atoms ended in different forms in HSE06 and r²SCAN, so part of their difference is one of structure. With the passivant: In HSE06's charge +5, +4, +3, +2 and +1 the stack has rebonded well beyond the defect, and an atom over 5 Å away has moved by over 1 Å. Its energy and levels include that rearrangement. ", "HSE06": 1.7, "HISS": 2.35, "TASK": 0.76, "r²SCAN": 0.87}], "agreement": {"margin": 0.05, "HISS against HSE06": {"on_each_member's_sign": {"agree": 2, "disagree": 0}, "on_each_pair's_order": {"agree": 1, "disagree": 0}, "mean_difference": 0.665, "mean_absolute_difference_as_percent_of_the_mean_size": 40.5, "mean_absolute_difference_in_changes_between_members_as_percent_of_their_mean_size": 25.0}, "TASK against HSE06": {"on_each_member's_sign": {"agree": 2, "disagree": 0}, "on_each_pair's_order": {"agree": 1, "disagree": 0}, "mean_difference": -1.04, "mean_absolute_difference_as_percent_of_the_mean_size": 63.1, "mean_absolute_difference_in_changes_between_members_as_percent_of_their_mean_size": 158.3}, "r²SCAN against HSE06": {"on_each_member's_sign": {"agree": 2, "disagree": 0}, "on_each_pair's_order": {"agree": 1, "disagree": 0}, "mean_difference": -0.845, "mean_absolute_difference_as_percent_of_the_mean_size": 51.5, "mean_absolute_difference_in_changes_between_members_as_percent_of_their_mean_size": 25.0}}}]}